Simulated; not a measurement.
{"material": "amorphous Sm₀.₉Ta₀.₁O₁.₆ on GaN", "family": "amorphous insulators on GaN and silicon carbide", "design": {"channel": "GaN", "host": "Sm", "guest": "Ta", "share": 0.1, "nitrogen": 0}, "what": "one cell of amorphous Sm₀.₉Ta₀.₁O₁.₆", "formula": "Sm34Ta4O61", "method": "Quenched from the melt with the learned potential PET-MAD, which also gave the vibrations, and relaxed with its cell in r²SCAN (our DFT code). The gap with vibrations is from one snapshot, so its difference from the gap at rest is noisy. A gap is at Γ. It passes over one filled level for every 20 anions, and up to as many empty ones that are spread over fewer than ten atoms. The optical permittivity is from r²SCAN in VASP.", "check_against_measurements": {"summary": "Barriers for holes were compared with 18 photoemission values from three groups, mostly of simple oxides on GaN. A change of insulator within one group's values was 0.63 eV off, against 1.03 eV for predicting no change, but among the metal oxides alone it was hardly better than predicting no change. Barriers for electrons failed the same check (1.6 eV off, no better than no change), and oxynitrides, the interface's own dipole and the other properties are unchecked.", "properties": {"barrier for holes": {"bar": "missed, with an error in a change of 0.63 eV, where 0.5 was allowed and predicting no change gives 1.03", "least_change_taken_as_resolved": "0.65 eV"}}, "failed": {"barrier for electrons": "an error in a change of 1.63 eV, against a bar of 0.50 and 1.60 for predicting no change"}}, "known_limit": "Against 12 measured cases on GaN and SiC, ten of this method's conduction edges were within about 0.8 eV, as often high as low. MgO's was about 3 eV too low, and that of an oxide of Al and Ti 1.5 eV too high. So a change in the barrier for electrons between insulators was no better than predicting none. Where our DFT code holds a lanthanide's 4f shell in the core, it uses pslibrary's PAW files with an added f projector. That projector was set by agreement with VASP, so a repeat in VASP isn't wholly independent.", "caveats": ["The learned potential treated Sm as Y. DFT has Sm with its 4f shell in the core, so the edges leave out any 4f levels.", "By our own rule, a cell is partly crystallised if its cations' strongest Bragg peak is over half a perfect crystal's. Glassy ones have 0.15 to 0.4 of it, and some lie between.", "The hybrid's gaps of these glasses can miss those of real films by about 2 eV either way. Silica's is 9.9 eV against a measured 8.9 (Afanas'ev and Stesmans, 2000), and MgO's barriers on GaN are 2.3 eV for holes and 0.1 for electrons, against a measured 1.2 and 2.8 (Supardan and colleagues, 2019)."], "quench_ps": 13.8, "partly_crystallised": true, "density_g_cm3": 7.33, "optical_permittivity_zz": 4.111, "gap_ev": {"r2scan": 3.848, "hse06": 4.813, "dielectric_dependent_pbe0": 5.489, "dielectric_dependent_pbe0_with_vibrations": 5.347}, "cations": {"Sm": {"anions_around": 6.471, "median_bond_angstrom": 2.369}, "Ta": {"anions_around": 5.5, "median_bond_angstrom": 1.972}}, "largest_force_left_ev_angstrom": 0.032, "structure_from_learned_potential": {"lattice_angstrom": [[11.265, 0.0, 0.0], [0.0, 11.265, 0.0], [0.0, 0.0, 11.265]], "sites_fractional": [["O", 0.064, 0.1691, 0.0709], ["Sm", 0.0354, 0.2304, 0.2631], ["Sm", 0.4234, 0.5372, 0.5251], ["Sm", 0.6651, 0.7024, 0.0419], ["O", 0.6736, 0.8573, 0.1625], ["O", 0.2915, 0.0278, 0.9206], ["O", 0.4323, 0.3956, 0.1387], ["Sm", 0.8799, 0.5359, 0.2786], ["Sm", 0.6227, 0.7463, 0.7653], ["Sm", 0.2054, 0.0373, 0.1127], ["O", 0.5419, 0.0708, 0.6838], ["O", 0.6268, 0.1137, 0.1965], ["Sm", 0.4535, 0.9089, 0.5742], ["Sm", 0.3868, 0.5451, 0.0348], ["O", 0.2606, 0.6395, 0.1411], ["O", 0.0264, 0.571, 0.1509], ["O", 0.5756, 0.6006, 0.4291], ["O", 0.3656, 0.1516, 0.1717], ["Sm", 0.1159, 0.6958, 0.5429], ["O", 0.0678, 0.9895, 0.822], ["Sm", 0.5709, 0.4839, 0.2659], ["Sm", 0.6642, 0.7621, 0.3382], ["O", 0.7303, 0.6184, 0.2019], ["O", 0.3674, 0.907, 0.1591], ["O", 0.4898, 0.8555, 0.3814], ["Ta", 0.2157, 0.9223, 0.7979], ["O", 0.2314, 0.5148, 0.9122], ["Ta", 0.8365, 0.8184, 0.5447], ["O", 0.1755, 0.31, 0.4233], ["Sm", 0.7392, 0.2384, 0.3162], ["O", 0.3937, 0.508, 0.7168], ["O", 0.174, 0.3627, 0.1901], ["Sm", 0.73, 0.5108, 0.5358], ["O", 0.0628, 0.2282, 0.6193], ["O", 0.9008, 0.4348, 0.6259], ["O", 0.1385, 0.0707, 0.3273], ["O", 0.5021, 0.6529, 0.1612], ["Sm", 0.694, 0.0528, 0.8262], ["O", 0.7809, 0.7151, 0.8812], ["O", 0.1583, 0.7867, 0.7157], ["O", 0.4016, 0.0796, 0.4544], ["Ta", 0.7936, 0.3527, 0.031], ["Sm", 0.2217, 0.1426, 0.5217], ["O", 0.3382, 0.7056, 0.575], ["O", 0.527, 0.0824, 0.9393], ["O", 0.0733, 0.8867, 0.1415], ["Sm", 0.5202, 0.2341, 0.0657], ["O", 0.0243, 0.5164, 0.4186], ["O", 0.5051, 0.6338, 0.8971], ["Sm", 0.4765, 0.025, 0.2793], ["O", 0.1841, 0.7216, 0.3656], ["O", 0.8077, 0.8966, 0.3934], ["Sm", 0.1049, 0.3925, 0.015], ["O", 0.8858, 0.0898, 0.2531], ["O", 0.5743, 0.3994, 0.6016], ["O", 0.3438, 0.2525, 0.6372], ["O", 0.7557, 0.1981, 0.9871], ["O", 0.7094, 0.1609, 0.4886], ["O", 0.6644, 0.3528, 0.1432], ["Sm", 0.7723, 0.0137, 0.1129], ["O", 0.9105, 0.7092, 0.6593], ["O", 0.152, 0.2693, 0.8691], ["O", 0.7419, 0.4262, 0.3627], ["O", 0.6948, 0.5727, 0.7159], ["O", 0.8285, 0.1779, 0.7544], ["Sm", 0.8717, 0.134, 0.5818], ["Sm", 0.4443, 0.9017, 0.9703], ["Sm", 0.3175, 0.6727, 0.7765], ["Sm", 0.9819, 0.1617, 0.8838], ["O", 0.0078, 0.675, 0.8936], ["Sm", 0.8744, 0.5546, 0.8087], ["Sm", 0.1096, 0.7169, 0.0476], ["O", 0.28, 0.01, 0.6677], ["Sm", 0.1686, 0.5373, 0.2863], ["O", 0.455, 0.3145, 0.8856], ["Sm", 0.3605, 0.7451, 0.2735], ["O", 0.1455, 0.4885, 0.6189], ["Sm", 0.2445, 0.3836, 0.7512], ["O", 0.0062, 0.8601, 0.5022], ["O", 0.7162, 0.4724, 0.9396], ["Sm", 0.4002, 0.145, 0.7993], ["O", 0.8167, 0.6699, 0.4415], ["O", 0.5226, 0.2943, 0.3567], ["O", 0.9314, 0.3789, 0.9236], ["O", 0.6232, 0.8728, 0.9117], ["O", 0.8537, 0.9887, 0.9341], ["O", 0.8335, 0.9453, 0.6682], ["Sm", 0.5325, 0.2188, 0.5396], ["O", 0.2569, 0.8027, 0.9268], ["O", 0.3554, 0.5042, 0.3479], ["O", 0.6562, 0.8125, 0.58], ["Sm", 0.3376, 0.3084, 0.2891], ["Sm", 0.5631, 0.4503, 0.7936], ["Sm", 0.9267, 0.8381, 0.8224], ["O", 0.9297, 0.2767, 0.4292], ["Ta", 0.032, 0.3801, 0.5336], ["O", 0.4226, 0.8434, 0.7657], ["O", 0.8974, 0.3565, 0.1686], ["Sm", 0.0003, 0.931, 0.3172]]}, "structure_after_r2scan": {"lattice_angstrom": [[11.642, -0.145, 0.306], [-0.145, 11.415, -0.103], [0.306, -0.103, 11.622]], "sites_fractional": [["O", 0.0675, 0.1759, 0.0798], ["Sm", 0.0305, 0.2382, 0.2773], ["Sm", 0.4138, 0.5536, 0.5192], ["Sm", 0.6822, 0.7014, 0.0491], ["O", 0.747, 0.8442, 0.1729], ["O", 0.2882, 0.0334, 0.9258], ["O", 0.4379, 0.3945, 0.1426], ["Sm", 0.8774, 0.5322, 0.2697], ["Sm", 0.6376, 0.7511, 0.7691], ["Sm", 0.1963, 0.0423, 0.1163], ["O", 0.5304, 0.0871, 0.6786], ["O", 0.6309, 0.1002, 0.1779], ["Sm", 0.4402, 0.9226, 0.5827], ["Sm", 0.387, 0.5344, 0.0326], ["O", 0.2663, 0.6373, 0.1457], ["O", 0.0365, 0.5606, 0.1527], ["O", 0.5722, 0.6095, 0.4206], ["O", 0.3675, 0.1477, 0.1665], ["Sm", 0.1273, 0.713, 0.5588], ["O", 0.0713, 0.9994, 0.828], ["Sm", 0.5703, 0.4849, 0.2632], ["Sm", 0.6776, 0.7717, 0.3494], ["O", 0.7222, 0.6147, 0.2145], ["O", 0.3786, 0.9063, 0.1666], ["O", 0.5021, 0.8663, 0.3865], ["Ta", 0.2125, 0.9334, 0.8123], ["O", 0.2245, 0.5232, 0.9162], ["Ta", 0.8506, 0.7991, 0.5515], ["O", 0.1746, 0.2985, 0.4302], ["Sm", 0.7258, 0.2344, 0.3032], ["O", 0.3759, 0.5115, 0.7079], ["O", 0.1821, 0.3602, 0.1927], ["Sm", 0.7231, 0.5299, 0.5345], ["O", 0.0728, 0.2665, 0.6521], ["O", 0.892, 0.4424, 0.6158], ["O", 0.1288, 0.0704, 0.3149], ["O", 0.5071, 0.6528, 0.148], ["Sm", 0.6889, 0.0554, 0.8267], ["O", 0.7861, 0.7212, 0.8757], ["O", 0.158, 0.7948, 0.7358], ["O", 0.3803, 0.0856, 0.4605], ["Ta", 0.7977, 0.3566, 0.0269], ["Sm", 0.2053, 0.1455, 0.5364], ["O", 0.3375, 0.7272, 0.5849], ["O", 0.5169, 0.0886, 0.927], ["O", 0.0703, 0.8798, 0.1413], ["Sm", 0.527, 0.2343, 0.0637], ["O", 0.0063, 0.4443, 0.3839], ["O", 0.4989, 0.6304, 0.8822], ["Sm", 0.475, 0.0371, 0.286], ["O", 0.1966, 0.7153, 0.3772], ["O", 0.809, 0.9102, 0.4326], ["Sm", 0.1036, 0.3738, 0.023], ["O", 0.8807, 0.0897, 0.2603], ["O", 0.5589, 0.4187, 0.5845], ["O", 0.3314, 0.2613, 0.6417], ["O", 0.743, 0.2143, 0.9632], ["O", 0.675, 0.1425, 0.4659], ["O", 0.6715, 0.3507, 0.1421], ["Sm", 0.7912, 0.0143, 0.1025], ["O", 0.9304, 0.7023, 0.6571], ["O", 0.174, 0.2634, 0.8686], ["O", 0.7385, 0.4206, 0.3673], ["O", 0.6995, 0.5614, 0.7291], ["O", 0.8274, 0.1585, 0.7227], ["Sm", 0.8274, 0.0897, 0.5451], ["Sm", 0.4448, 0.9094, 0.9742], ["Sm", 0.3271, 0.685, 0.7845], ["Sm", 0.9738, 0.1754, 0.842], ["O", 0.0017, 0.6764, 0.9], ["Sm", 0.8767, 0.5521, 0.81], ["Sm", 0.1162, 0.7057, 0.0444], ["O", 0.2803, 0.0103, 0.6816], ["Sm", 0.168, 0.5346, 0.2945], ["O", 0.4602, 0.3286, 0.9001], ["Sm", 0.3719, 0.7451, 0.2715], ["O", 0.1296, 0.5032, 0.5866], ["Sm", 0.2144, 0.3966, 0.7378], ["O", 0.0092, 0.8707, 0.5103], ["O", 0.7452, 0.4971, 0.9683], ["Sm", 0.3836, 0.1674, 0.8107], ["O", 0.8508, 0.674, 0.4251], ["O", 0.5211, 0.2719, 0.3399], ["O", 0.9357, 0.3694, 0.9138], ["O", 0.6305, 0.8767, 0.9382], ["O", 0.8578, 0.0079, 0.9161], ["O", 0.8014, 0.9071, 0.6821], ["Sm", 0.5137, 0.228, 0.5355], ["O", 0.2593, 0.8147, 0.9296], ["O", 0.3576, 0.5, 0.3472], ["O", 0.6877, 0.7438, 0.5711], ["Sm", 0.3322, 0.301, 0.2908], ["Sm", 0.5418, 0.4578, 0.7795], ["Sm", 0.9347, 0.8405, 0.8211], ["O", 0.939, 0.2334, 0.4652], ["Ta", 0.0174, 0.3752, 0.5365], ["O", 0.4519, 0.8463, 0.7671], ["O", 0.8966, 0.3489, 0.1551], ["Sm", 0.991, 0.9305, 0.3152]]}, "run_times": ["r²SCAN and HSE06 on the channel's crystal in our DFT code (4 atoms): 11 s on 16 vCPUs (Intel Xeon).", "melt, quench and vibrations of the glass with PET-MAD, 6 runs (99 atoms): 918 to 1,088 s each on 4 vCPUs (Intel Xeon).", "r²SCAN relaxation of the glass in our DFT code, 6 runs (99 atoms): 231 to 822 s each on 16 vCPUs (AMD EPYC, Intel Xeon).", "levels of the glass in our DFT code, once with HSE06 and twice with dielectric-dependent PBE0, 6 runs (99 atoms): 225 to 542 s each on 16 vCPUs (AMD EPYC, Intel Xeon).", "melt and quench of the insulator on the channel with PET-MAD, 10 runs (281 atoms): 718 to 1,325 s each on 16 vCPUs (AMD EPYC, Intel Xeon).", "r²SCAN relaxation of the stack in our DFT code, 10 runs (371 atoms): 453 to 1,570 s each on 16 vCPUs (AMD EPYC, Intel Xeon)."]}